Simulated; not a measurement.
{"formula": "Cu6AgAu5", "space_group": "Cmmm", "property": "optical response and colour of a metal", "method": {"name": "r²SCAN", "program": "dft", "known_error": "In our tests on 21 metals, its reflectance near 633 nm missed the measured one by 4 percentage points in the median, but by 19 to 28 in copper, TiN and AuAl₂, and in an earlier test by 38 in VN."}, "notes": ["The spectrum is that of independent particles, without local fields or spin–orbit coupling. The free electrons' damping isn't calculated, but taken as 0.1 eV. The transitions between bands are smeared by 0.1 eV, and their lifetimes, which would smooth peaks and dips, are left out.", "A reflectance is a flat surface's at normal incidence, and the colour is that of its mirror reflection in daylight. They and ε are means over polarisations. The film is free-standing and has that mean ε, and the sunlight is AM1.5G. The sphere is far smaller than the wavelength, and a value for a range is a mean over photon energy.", "r²SCAN puts the filled d bands of Cu and Au too high, so any transitions from them begin too low, in a true metal by some tenths of an eV.", "The lowest plasmon is taken as the first energy at which ε₁ rises through zero with an ε₂ under 2, or under 5 if that zero is sharp."], "values": {"unscreened_plasma_energy_of_free_electrons_eV": 8.05, "least_unscreened_plasma_energy_over_polarisations_eV": 7.98, "polarisation_of_plasmon_and_onset": "none, as they are those of the mean ε", "lowest_plasmon_eV": null, "interband_onset_eV": null, "reflectance_percent": {"450 nm": 53, "550 nm": 64, "633 nm": 74, "650 nm": 77}, "permittivity_at_633_nm": {"ε1": -10, "ε2": 6.9}, "interband_ε2": {"0.5 eV": 36, "0.75 eV": 14, "1 eV": 5.5, "1.25 eV": 2.8, "1.5 eV": 2.0, "2 eV": 6.3, "3 eV": 6.7, "5 eV": 4.7}, "plasmonic_quality_−ε1/ε2_at_633_nm": 1.5, "colour_CIELAB": {"L*": 85, "a*": 2, "b*": 11, "C*": 11}, "sunlight_absorbed_by_an_opaque_piece_percent": 20, "daylight_through_a_10_nm_film_percent": 43, "width_of_hyperbolic_range_eV": 0.0, "absorption_of_a_small_sphere_in_water_um2_per_um3": {"400 to 700 nm": 31, "700 to 1350 nm": 1.3}, "mean_interband_ε2_from_800_to_2500_nm": 9.4}, "structure": {"cell": {"a": 4.058, "b": 12.176, "c": 7.046}, "sites": [["Cu", "4k", 0, 0, 0.2506], ["Cu", "8n", 0, 0.3323, 0.2499], ["Ag", "2b", 0.5, 0, 0], ["Au", "2c", 0.5, 0, 0.5], ["Au", "4i", 0, 0.1651, 0], ["Au", "4j", 0, 0.1662, 0.5]], "relaxed_in": "r²SCAN", "starting_structure": "a calculated one from the Alexandria database"}, "ground_state": {"method": "r²SCAN", "program": "dft", "energy_above_hull_meV_per_atom": 21, "magnetic_order": "none"}, "notes_on_the_results": {"notes": ["The free electrons' plasma energy is 8.05 eV (8.0 along a, 8.1 along b and 8.0 along c). The mean ε₁ first rises through zero at 6.28 eV, but with an ε₂ of 3.9 that is too damped to count as a plasmon. With such a loss a zero counts only if its width is under a fifth of its energy, and this one's width is more than that energy. The mean ε has no plasmon up to 22 eV.", "Up to 8 eV, the mean ε₂ of the transitions between bands has a local peak of 7.4 at 3.5 eV. It is already over 1 at 0.3 eV, the lowest energy that is looked at, so no onset is given.", "At 633 nm, depending on the polarisation, it reflects 75% along a, 75% along b and 71% along c, a contrast of 5 points by the unrounded values.", "The absorption of a small sphere of it in water has no strong, clear peak between 0.5 and 5 eV, but rises to 82 μm² per μm³ by 5 eV. The sphere's plasmon needs ε₁ near −3.5 and a small ε₂.", "From 5.78 eV to 6.65 eV, ε₁ is negative for one polarisation and positive for another, and that is the widest of several such stretches. But to count as hyperbolic it has to be larger in size than ε₂ in both, and no such range is 0.05 eV wide. Within that stretch it comes nearest at 6.11 eV, where ε is −0.24 + 4.0i along a, −0.26 + 4.0i along b and 0.26 + 4.0i along c.", "The remaining notes are on the crystal's structure and ground state.", "The crystal's relaxation began in space group P2/m with 12 atoms in the primitive cell, and ended within 0.03 Å of the higher symmetry of space group Cmmm."]}, "run_times": {"this_property": ["r²SCAN single point with independent-particle optics (12 atoms, 324 k-points, 170 bands, k·p interpolation between the k-points): 3.1 min on 4 vCPUs (Intel Xeon)."]}}